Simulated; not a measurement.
{"formula": "Na3Li2AtO6", "space_group": "C2/m", "property": "refractive index and optical absorption", "method": {"name": "r²SCAN by independent particles, moved to HSE06's gap, without excitons, local fields, phonons or spin–orbit coupling", "program": "dft", "known_error": "In our tests on 54 crystals with direct gaps over 1.2 eV, it missed the refractive index measured below the gap by 3% on average, while Abbe numbers were about a quarter too high, and absorption near the edge was often only half the measured."}, "notes": ["If p, d or f levels of At form a band edge, spin–orbit coupling mixes them, which can brighten a weak or forbidden transition, though not one that parity forbids, and can shrink the spread between polarisations.", "The onsets share the error of HSE06's gap. In our tests on 150 semiconductors to which it gave 1 to 4 eV, HSE06 missed the measured gap by 0.3 eV on average, and was up to about 1 eV too narrow in ionic ones.", "The remaining notes are on the crystal's structure and ground state.", "Nearly all the compounds of At from which the hull is built are copies of like elements' compounds, so a missing competing phase is likelier than usual.", "Spin–orbit coupling, left out unless a result names it, is strong in At. In our r²SCAN tests it raised four astatides' formation energies by 0.2 eV per At atom, lowered KAtF₄'s by as much, and narrowed the astatides' gaps by up to 0.9 eV.", "The gap in r²SCAN is typically 20 to 30% too narrow, by our tests."], "structure": {"cell": {"a": 5.415, "b": 9.341, "c": 5.633, "beta": 108.7}, "sites": [["Na", "2a", 0, 0, 0], ["Na", "4g", 0, 0.3213, 0], ["Li", "4h", 0, 0.1657, 0.5], ["At", "2d", 0, 0.5, 0.5], ["O", "4i", 0.2656, 0, 0.711], ["O", "8j", 0.2236, 0.3464, 0.7123]], "relaxed_in": "r²SCAN", "starting_structure": "a guess, made by putting other elements into another crystal's structure, with its cell estimated from like compounds, by learned potentials and a fit to DFT's volumes"}, "values": {"refractive_index_at_long_wavelengths": 1.85, "electronic_permittivity": 3.41, "refractive_index_at_589_nm": 1.91, "refractive_index_at_589_nm_by_polarisation": {"nearly perpendicular to the ab plane": 1.87, "along b": 1.93, "at 8° from a": 1.93}, "birefringence_at_long_wavelengths": 0.053, "birefringence_at_589_nm": 0.065, "abbe_number": 16, "onset_of_direct_absorption_at_1_per_μm_eV": 3.3, "onset_above_band_gap_eV": 0.43, "onset_of_direct_absorption_at_10_per_μm_eV": 3.58, "direct_absorption_at_589_nm_per_μm": 0, "efficiency_of_an_ideal_solar_cell_0.5_μm_thick_by_direct_absorption_percent": 2.3}, "ground_state": {"method": "r²SCAN", "program": "dft", "energy_above_hull_meV_per_atom": 3, "magnetic_order": "none"}, "notes_on_the_results": {"notes": ["Every transition is moved up by 1.11 eV, which makes the least direct gap 3.07 eV, as in HSE06. The band gap in HSE06 is 2.87 eV, and without phonons nothing is absorbed between the two.", "The transition across r²SCAN's least direct gap, at Γ, is forbidden or nearly so: its Kane energy 2|p|²/m is under 0.01 eV. The first transition at that point whose mean Kane energy is 1 eV or more lies 0.28 eV higher.", "Some polarisation reaches 1 per μm at 3.24 eV, and at 3.34 eV all of them do, a spread of 0.10 eV. The first polarisation lies at 34° from c and the last along b, 90° apart.", "Up to 10 eV, the mean ε₂, smoothed by 0.1 eV, has peaks of 2.3 at 4.4 eV and 11 at 8.4 eV.", "Sunlight (AM1.5G) offers 2.6 mA/cm² above the band gap of 2.87 eV, of which a film 500 nm thick on a mirror, with no reflection at its front, absorbs 1.0 by direct transitions. With only the radiative loss of a perfect absorber with that gap, a film's efficiency would be 2.3%."]}, "run_times": {"this_property": ["HSE06 single point with band energies (12 atoms, 84 k-points, bands at 7 k-points): 20 s on 16 vCPUs (AMD EPYC).", "r²SCAN single point with independent-particle optics, 2 runs (12 atoms, 135 k-points): 12 s (1 k-point for the optics, 17 empty bands) and 2.5 min (32 empty bands, k·p interpolation between the k-points) on 4 vCPUs (AMD EPYC).", "Together these used 16 vCPU-minutes."]}}